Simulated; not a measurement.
{"formula": "Rb2MgHgF6", "space_group": "Fm-3m", "property": "band gap", "method": {"name": "HSE06, without phonons or spin–orbit coupling, but for the values that name the coupling", "program": "dft"}, "notes": ["The change that spin–orbit coupling makes to the gap is from HSE06 made self-consistent with it."], "structure": {"cell": {"a": 8.562}, "sites": [["Rb", "8c", 0.25, 0.25, 0.25], ["Mg", "4a", 0, 0, 0], ["Hg", "4b", 0.5, 0.5, 0.5], ["F", "24e", 0.2323, 0, 0]], "relaxed_in": "r²SCAN", "starting_structure": "a calculated one from the Alexandria database"}, "values": {"band_gap_eV": 5.15, "gap_type": "direct", "valence_top_at": "Γ", "conduction_bottom_at": "Γ", "least_direct_gap_eV": 5.15, "band_gap_with_spin_orbit_eV": 5.04, "least_direct_gap_with_spin_orbit_eV": 5.04}, "ground_state": {"method": "r²SCAN", "program": "dft", "energy_above_hull_meV_per_atom": 0, "band_gap_eV": 3.78, "band_gap_with_spin_orbit_eV": 3.67, "magnetic_order": "none"}, "notes_on_the_results": {"on_the_method": {"known_error": "In our tests on ten ionic halides to which it gave 4 to 6 eV, HSE06 was 1.1 to 2.6 eV narrower than the measured band gap."}}, "run_times": {"this_property": ["HSE06 single point with band energies, 2 runs (10 atoms, 3×3×3 k-mesh): 6 s (bands at 1 k-point) and 7 s (bands at 3 k-points) on 16 vCPUs.", "HSE06+SOC single point with band energies (10 atoms, 3×3×3 k-mesh, bands at 1 k-point): 27 s on 16 vCPUs (AMD EPYC).", "Together these used 11 vCPU-minutes."]}}